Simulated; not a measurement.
{"formula": "CuWO4", "space_group": "P-1", "property": "surface energy and band edges", "of": {"face": "(2 2 1)", "termination": "2 O, with CuO at 0.17 Å beneath it as cut"}, "method": {"name": "r²SCAN on a slab, with HSE06 for the band edges that are marked so", "program": "dft", "known_error": "Magnets with a gap are untested, and on ten faces of other crystals ionisation energies were on average 0.8 eV too low in r²SCAN and 0.4 eV off in HSE06, and up to 1.7 and 1.1 too low."}, "notes": ["The slab was started in the crystal's magnetic order, and no other was tried at the face.", "The band edges are the crystal's own, and leave out the face's states in the gap.", "The moments are sizes, for each element's outermost atoms, however deep those lie. Each is within a sphere whose radius is about 0.4 of its atom's shortest bond, so a change in that bond at the face changes the value by that alone.", "The cut breaks 5.0 W–O (1.89 Å) and 2.5 Cu–O (2.31 Å) bonds per nm², for the two new faces together.", "The slab's atoms weren't shaken in DFT, so any distortion that orders the orbitals at the face may have been missed. In our tests with a U on six faces whose ions have a choice of orbitals, shaking lowered two surface energies, by 12 and 23%.", "The slab is bare and stoichiometric. A learned potential (PET-OMat) chose its cut and starting positions, from which r²SCAN relaxed it, with its middle held. A reconstruction may have been missed.", "The values leave out spin–orbit coupling.", "The remaining notes are on the crystal's structure and ground state.", "A crystal with this formula and space group has been made, but this one began from another, predicted structure, and needn't have the same arrangement of atoms.", "r²SCAN can choose the wrong magnetic order, or give one to a crystal that really has none."], "caution": "Some of these results are doubtful; see the notes after them.", "values": {"surface_energy_J_per_m2": 0.44, "ionisation_energy_eV": 7.57, "electron_affinity_eV": 5.89, "ionisation_energy_hse06_eV": 8.68, "electron_affinity_hse06_eV": 4.77, "gap_at_face_eV": 1.4, "filled_surface_states_above_valence_top_eV": 0.27, "tensile_surface_stress_averaged_over_directions_N_per_m": 0.9, "outer_atoms_move_out_from_slab_middle_A": {"O": {"least": 0.76, "greatest": 0.88}}, "moment_within_spheres_of_topmost_atoms_μB": {"Cu": 0.61}, "their_moment_within_spheres_in_the_crystal_μB": {"Cu": 0.67}}, "structure": {"cell": {"a": 4.912, "b": 5.89, "c": 6.534, "alpha": 74.04, "beta": 91.72, "gamma": 70.98}, "sites": [["Cu", "2i", 0.1516, 0.2895, 0.1913], ["W", "2i", 0.3284, 0.3462, 0.6414], ["O", "2i", 0.0522, 0.2828, 0.4793], ["O", "2i", 0.1513, 0.3783, 0.8838], ["O", "2i", 0.4145, 0.957, 0.2545], ["O", "2i", 0.4515, 0.4478, 0.3432]], "relaxed_in": "r²SCAN", "starting_structure": "a calculated one from the Alexandria database", "slab": {"atoms": 120, "thickness_A": 21.1, "surface_cell": {"a": 6.32, "b": 12.77, "gamma": 91.5}}}, "ground_state": {"method": "r²SCAN", "program": "dft", "energy_above_hull_meV_per_atom": 45, "magnetic_order": "antiferromagnetic"}, "notes_on_the_results": {"notes": ["Relaxing moves O atoms by up to 1.5 Å, so the values are of a face that has rearranged, and may no longer end as it was cut.", "Another cut of this face gives 0.44 J/m².", "The remaining notes are on the crystal's structure and ground state.", "Another structure of this formula, a measured one (COD 2101692) in space group P-1 too but with its atoms arranged differently, lies 40 meV per atom below the crystal.", "Without a U, the gap in r²SCAN of a compound with moments on an open d shell can be several times too narrow."]}, "run_times": {"this_property": ["The learned potential PET-OMat, first guess at the structure, which DFT may not use (24 atoms): 9 s on 4 vCPUs (AMD EPYC).", "The learned potential PET-OMat, screening and relaxations of candidate slabs, 4 runs: from 80 s (at most 96 atoms, 1 face) to 8.8 min (at most 96 atoms, 13 faces) on 16 vCPUs (AMD EPYC), summing to 22 min.", "r²SCAN relaxation in a fixed cell, 10 runs (spin-polarised, cell with vacuum): from 47 s (24 atoms, 12 k-points, 6 steps) to 6.5 min (120 atoms, 6 k-points, 7 steps) on 16 vCPUs (Intel Xeon), summing to 32 min.", "r²SCAN single point, 18 runs (spin-polarised): from 17 s (24 atoms, 48 k-points) to 5.7 min (120 atoms, 8 k-points, cell with vacuum) on 16 vCPUs (Intel Xeon), summing to 31 min.", "r²SCAN single point with band energies, 6 runs (spin-polarised): from 8 s (24 atoms, 24 k-points, bands at 1 k-point) to 7.0 min (120 atoms, 8 k-points, bands at 17 k-points, cell with vacuum) on 16 vCPUs (Intel Xeon), summing to 29 min.", "HSE06 single point with band energies (24 atoms, 24 k-points, bands at 6 k-points, spin-polarised): 82 s on 16 vCPUs (Intel Xeon).", "HSE06 single point, 5 runs (spin-polarised, cell with vacuum): from 2.7 min to 4.7 min (both of those: 72 atoms, 2 k-points) on 16 vCPUs (Intel Xeon), summing to 16 min.", "Together these used 35 vCPU-hours.", "These runs were for 5 cuts of its faces together."]}}